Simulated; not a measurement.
{"formula": "FeSbSe", "space_group": "P2_1/c", "property": "doping limits", "method": {"name": "r²SCAN supercells of the charged native defects, at one k-point, corrected for their size, and set against HSE06's band edges", "program": "VASP 6.6.1, with our DFT code for the band edges and the permittivity, and pydefect 0.10.1 for the correction", "known_error": "Where two crystals' limits differed by 0.75 eV or more, the one with the lower value had reached the higher measured carrier density in 26 of 26 p-type pairs, mostly against three oxides, and 36 of 47 n-type ones, and in wide gaps the limits can be too hopeful by 0.7 eV or more."}, "notes": ["A limit is the Fermi level at which the first of these native defects costs nothing, and says nothing of whether a dopant dissolves or is shallow."], "caution": "The crystal's structure or ground state is in some doubt; see the notes after the results.", "structure": {"cell": {"a": 6.205, "b": 6.099, "c": 6.211, "beta": 113.35}, "sites": [["Fe", "4e", 0.2096, 0.0089, 0.202], ["Sb", "4e", 0.3569, 0.638, 0.1248], ["Se", "4e", 0.1461, 0.1376, 0.8278]], "relaxed_in": "r²SCAN", "starting_structure": "a calculated one from the Materials Project"}, "values": {"host_band_gap_eV": 1.17, "p_type_limit_above_valence_band_eV": 0.1, "n_type_limit_below_conduction_band_eV": -0.07, "growth_for_these_limits": "the best for each doping"}, "ground_state": {"method": "r²SCAN", "program": "our DFT code", "energy_above_hull_meV_per_atom": 137, "magnetic_order": "none"}, "notes_on_the_results": {"notes": ["The limits are from vacancies of Fe, Sb and Se; interstitial Fe, Sb and Se; the antisites Fe on Sb, Fe on Se, Sb on Fe, Sb on Se, Se on Fe and Se on Sb. Net charges are in brackets, with any spin. The elements' usual charges are no guide here, so each is taken with its electrons paired at growing charges of both signs, up to one that is too great for it, and beyond 4 only as far as its ions' full charges lead. Unpaired electrons are tried where one of those states has a level for them. A listed state needn't be the defect's stable one anywhere in the gap, and at a high charge may include carriers that the host traps beside it. High spins are tried on an added Fe atom, but seldom on those around a defect. A defect that rebuilds its bonds in a way that wasn't calculated may cost less, which would make a limit too hopeful. The supercell has 72 atoms, and its images lie 11.5 Å apart. There, at one mean-value k-point, away from Γ, VASP relaxed 238 defect structures with PBEsol, and then, with r²SCAN, each defect's best at each charge that it held. A relaxation stops, often at its first step in the second functional, once it is predicted to gain under 4 meV more in the first or 8 meV in the second, and that gain is counted. One that runs out of steps may have up to 50 meV left. The size correction (after Kumagai and Oba) uses a static permittivity of 34 to 36 by axis.", "Aligned by the mean electrostatic potential, HSE06's valence-band top lies 0.43 eV below r²SCAN's, and its conduction-band bottom 0.04 eV above r²SCAN's, whose gap is 0.70 eV with the supercell's settings. These values leave out spin–orbit coupling, which hardly changes the ground state's gap. HSE06 may make the gap of a non-magnetic compound of Fe far too wide, as it does that of pyrite, FeS₂, by over 1 eV, and the limits then too deep. The chemical potentials are bounded by the crystal's competing phases, calculated in our DFT code with r²SCAN at 0 K. Any lower form of its own formula is ignored. These energies put the crystal 137 meV per atom above its competing phases of other formulas, so it is taken as level with them, which narrows the chemical potentials' range or fixes them. No growth is in equilibrium with so unstable a crystal. Its own atoms' chemical potentials are on average 0.14 eV higher than those that are used, and one element's may be many times that, which could shift a limit either way.", "p-type limit: 0.10 eV, counted from the valence-band top into the gap. With the Fermi level there, interstitial Fe (4+, spin 2) and Se on Sb (+) cost nothing. By HSE06's edges that is too near the edge to tell whether p-type doping is hindered. This is with chemical potentials, counted from the elements at 0 K, of −0.13 eV for Fe, 0.00 eV for Sb and −0.70 eV for Se, in equilibrium with elemental Sb and solid FeSe from the Materials Project.", "In that growth, with the Fermi level at the valence-band top, the formation energies, in the order in which the donors would pin it, are −0.39 eV for interstitial Fe (4+, spin 2), −0.10 eV for Se on Sb (+), 0.07 eV for interstitial Fe (3+, spin 5/2), 0.15 eV for Se on Fe (4+, spin 1), 0.16 eV for Sb on Fe (4+, spin 1/2), 0.34 eV for interstitial Fe (2+, spin 2), 0.57 eV for Se on Fe (3+, spin 1/2), 0.62 eV for Sb on Fe (3+, spin 1), 0.48 eV for the Sb vacancy (2+, spin 3/2), 1.01 eV for Fe on Se (3+, spin 5/2), 0.48 eV for the Fe vacancy (+, spin 1/2), 1.18 eV for Se on Fe (2+, spin 1), 3.07 eV for interstitial Sb (5+), 1.24 eV for the Fe vacancy (2+), 1.25 eV for Sb on Fe (2+, spin 1/2), 2.79 eV for interstitial Se (4+, spin 1), 3.11 eV for interstitial Sb (4+, spin 1/2), 2.35 eV for the Sb vacancy (3+), 1.64 eV for Fe on Se (2+, spin 2), 0.95 eV for interstitial Fe (+, spin 3/2), 1.04 eV for the Sb vacancy (+, spin 2), 3.19 eV for Fe on Sb (3+), 3.20 eV for interstitial Se (3+, spin 1/2), 1.30 eV for Fe on Sb (+, spin 1), 4.87 eV for interstitial Sb (3+), 1.63 eV for Fe on Se (+, spin 5/2), 3.30 eV for the Se vacancy (2+), 1.77 eV for the Se vacancy (+, spin 3/2), 3.71 eV for interstitial Se (2+, spin 1), 3.88 eV for interstitial Sb (2+, spin 1/2), 2.01 eV for Se on Fe (+, spin 1/2), 2.05 eV for Sb on Fe (+, spin 1), 4.44 eV for interstitial Se (+, spin 1/2) and 5.54 eV for interstitial Sb (+, spin 1). Where a defect costs more at a greater charge, by these energies it never takes that charge with the Fermi level in the gap. Interstitial Fe (4+, spin 2) has 3 Se at 2.28 to 2.39 Å, 1 Fe at 2.46 Å and 2 Sb at 2.48 to 2.55 Å.", "n-type limit: −0.07 eV, counted from the conduction-band bottom into the gap, and so inside the band. Only with the Fermi level there would Sb on Se (−) cost nothing. By HSE06's edges that is too near the edge to tell whether n-type doping is hindered. This is with chemical potentials, counted from the elements at 0 K, of −0.25 eV for Fe, 0.00 eV for Sb and −0.57 eV for Se, in equilibrium with elemental Sb, solid FeSe from the Materials Project and solid Fe₄Se₅ from our own calculations. The limit depends on how stable solid Fe₄Se₅ really is, for which only a predicted structure was used.", "In that growth, with the Fermi level at the conduction-band bottom, the formation energies, in the order in which the acceptors would pin it, are 0.07 eV for Sb on Se (−), 0.79 eV for the Fe vacancy (3−, spin 1/2), 1.37 eV for the Fe vacancy (4−), 1.08 eV for the Sb vacancy (3−, spin 1), 0.78 eV for the Fe vacancy (2−, spin 1), 1.81 eV for the Sb vacancy (4−, spin 1/2), 1.01 eV for the Sb vacancy (2−, spin 3/2), 1.69 eV for Fe on Sb (3−, spin 2), 0.78 eV for the Fe vacancy (−, spin 1/2), 1.58 eV for Fe on Sb (2−, spin 5/2), 2.38 eV for Fe on Se (3−, spin 5/2), 2.30 eV for Fe on Se (2−, spin 2), 2.47 eV for the Se vacancy (2−), 1.29 eV for the Sb vacancy (−, spin 2), 2.98 eV for interstitial Fe (2−), 1.67 eV for Fe on Sb (−, spin 2), 2.22 eV for Fe on Se (−, spin 5/2), 2.23 eV for the Se vacancy (−, spin 1/2), 6.82 eV for interstitial Sb (3−), 6.10 eV for interstitial Se (2−), 3.13 eV for Sb on Fe (−), 5.29 eV for interstitial Se (−, spin 1/2) and 5.57 eV for interstitial Sb (−). Where a defect costs more at a greater charge, by these energies it never takes that charge with the Fermi level in the gap. Sb on Se (−) has 3 Fe at 2.46 Å and 1 Sb at 2.77 Å, where Se had 3 Fe at 2.32 to 2.38 Å and 1 Sb at 2.73 Å.", "The Fe vacancy (4+), the Fe vacancy (3+), the Se vacancy (4+), the Se vacancy (3+), interstitial Se (5+), Fe on Sb (2+), Fe on Se (4+), Sb on Se (+), Se on Fe (5+), Se on Sb (3+) and Se on Sb (2+) are left out, since each doesn't hold that charge here, and takes electrons from the valence band or from distant atoms. The Sb vacancy (5−), the Se vacancy (4−), the Se vacancy (3−), interstitial Fe (4−), interstitial Fe (−), interstitial Fe (3−), interstitial Sb (2−), interstitial Se (4−), interstitial Se (3−), Fe on Sb (4−), Fe on Se (4−), Sb on Fe (3−), Sb on Fe (2−), Sb on Se (3−), Sb on Se (2−), Se on Fe (2−), Se on Fe (−) and Se on Sb (−) are left out, since each doesn't hold that charge here, and gives electrons to the conduction band or to distant atoms. Whether a defect holds a charge was tested only in PBEsol or r²SCAN, so a state that is left out might be held with the Fermi level between r²SCAN's band edge and HSE06's. The p-type limit lies beyond r²SCAN's own band edge, so such a state could pin the Fermi level sooner. A hole or an electron in a wide orbital that is made of a band's own states is taken to move with that band's edge from r²SCAN to HSE06. The formation energies above include that change, which is 0.86 eV for the Fe vacancy (2+), 0.86 eV for the Sb vacancy (3+), 0.86 eV for the Se vacancy (2+), 0.08 eV for interstitial Sb (+, spin 1), 0.86 eV for interstitial Sb (3+), 0.43 eV for Fe on Se (2+, spin 2), 0.43 eV for Fe on Se (3+, spin 5/2), 0.04 eV for Sb on Fe (+, spin 1), 0.04 eV for the Fe vacancy (2−, spin 1), 0.24 eV for the Fe vacancy (4−), 0.04 eV for the Fe vacancy (3−, spin 1/2), 0.04 eV for the Sb vacancy (3−, spin 1), 0.04 eV for the Sb vacancy (4−, spin 1/2), 0.16 eV for interstitial Sb (3−), 0.08 eV for interstitial Se (2−), 0.04 eV for interstitial Se (−, spin 1/2), 0.04 eV for Fe on Sb (3−, spin 2), 0.04 eV for Fe on Se (2−, spin 2), 0.12 eV for Fe on Se (3−, spin 5/2) and 0.08 eV for Sb on Fe (−).", "The remaining notes are on the crystal's structure and ground state.", "Without spin–orbit coupling, a narrow gap in r²SCAN of a compound of Sb, Te, Hg or Tl can be too wide as well as too narrow."]}, "run_times": {"this_property": ["Our DFT code, r²SCAN single point (12 atoms, 48 k-points): 12 s on 4 vCPUs (AMD EPYC).", "Our DFT code, HSE06 single point with band energies (12 atoms, 72 k-points, bands at 8 k-points): 4.6 min on 16 vCPUs (AMD EPYC).", "Our DFT code, HSE06 single point (12 atoms, 72 k-points): 1.9 min on 16 vCPUs (AMD EPYC).", "Our DFT code, r²SCAN single point with band energies (12 atoms, 96 k-points, bands at 4 k-points): 15 s on 4 vCPUs (AMD EPYC).", "Our DFT code, r²SCAN DFPT Γ-point phonons, permittivity and Born charges with their ground state (12 atoms, 180 k-points, further k-points of its own for the field's response): 4.6 min on 16 vCPUs (Intel Xeon).", "pydefect, finite-size charge corrections, 341 runs: 1 to 3 s each on 4 vCPUs, summing to 13 min.", "Its runs, timed or not, include those on the perfect crystal, and any on an element, but not those behind its hull of competing phases."]}}